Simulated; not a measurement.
{"formula": "C7H5CdN3S2", "space_group": "P2_1/c", "property": "relaxed structure and formation energy", "method": {"name": "r²SCAN+rVV10", "program": "dft", "known_error": "On molecular and organic crystals with hydrogen in our tests, none with a Hubbard U, it put 14 formation energies 0.1 eV per atom below their measured enthalpies, and made volumes 5% too small, on average. Its competing phases and elements may have used any of our builds. Put on one zero, their energies agreed within 0.13 meV per atom in nine of ten, but about one magnetic run in fifty ended in another state."}, "notes": ["The hull is built from a list of measured and predicted phases of these elements, in the same method. Most of those were relaxed by a learned potential and then loosely by DFT, which in a few left the potential's cell as it was.", "The formation energy leaves out zero-point energy, which matters with so much hydrogen.", "An organic compound can lie far above the hull and still keep, since its bonds change only over high barriers.", "The groups are judged by their atoms' distances, and leave out bonds to metals.", "A label such as C1 counts that element's sites, in the structure's order.", "The formation energy is relative to hcp Cd, graphite, N₂ molecules, H₂ molecules and orthorhombic S₈.", "Our list of phases has no other structure of this formula, so none was compared.", "The gap in r²SCAN+rVV10 is typically 20 to 30% too narrow, by our tests."], "structure": {"cell": {"a": 5.938, "b": 12.078, "c": 13.427, "beta": 102.74}, "sites": [["Cd", "4e", 0.1279, 0.1579, 0.0233], ["C", "4e", 0.0401, 0.0248, 0.6661], ["C", "4e", 0.1666, 0.6483, 0.1126], ["C", "4e", 0.1837, 0.0046, 0.382], ["C", "4e", 0.2184, 0.5486, 0.1637], ["C", "4e", 0.2205, 0.1061, 0.4306], ["C", "4e", 0.3202, 0.7177, 0.3644], ["C", "4e", 0.4438, 0.5818, 0.5932], ["N", "4e", 0.0485, 0.1767, 0.4338], ["N", "4e", 0.1486, 0.6934, 0.3883], ["N", "4e", 0.3806, 0.1098, 0.9243], ["H", "4e", 0.0737, 0.1032, 0.7057], ["H", "4e", 0.3008, 0.7083, 0.1093], ["H", "4e", 0.3276, 0.5501, 0.8807], ["H", "4e", 0.3949, 0.5302, 0.2018], ["H", "4e", 0.3922, 0.1326, 0.4693], ["S", "4e", 0.2014, 0.5446, 0.6233], ["S", "4e", 0.4451, 0.2465, 0.6719]], "relaxed_in": "r²SCAN+rVV10", "before_relaxation": {"source": "a measured one from the Crystallography Open Database", "space_group": "P2_1/c", "cell": {"a": 5.95, "b": 12.242, "c": 13.865, "beta": 102.56}, "sites": [["Cd", "4e", 0.1277, 0.1585, 0.0212], ["C", "4e", 0.0352, 0.0184, 0.6661], ["C", "4e", 0.1611, 0.6518, 0.1153], ["C", "4e", 0.1822, 0.0094, 0.3816], ["C", "4e", 0.2094, 0.5542, 0.1654], ["C", "4e", 0.2185, 0.1086, 0.4297], ["C", "4e", 0.3214, 0.7175, 0.3712], ["C", "4e", 0.4424, 0.5811, 0.5908], ["N", "4e", 0.0503, 0.1796, 0.4323], ["N", "4e", 0.1533, 0.6957, 0.3952], ["N", "4e", 0.3851, 0.1084, 0.9266], ["H", "4e", 0.0644, 0.0852, 0.6983], ["H", "4e", 0.2814, 0.7003, 0.1149], ["H", "4e", 0.3046, 0.5379, 0.8817], ["H", "4e", 0.3592, 0.5379, 0.1984], ["H", "4e", 0.3678, 0.1268, 0.462], ["S", "4e", 0.1973, 0.5429, 0.6192], ["S", "4e", 0.4418, 0.2486, 0.665]]}}, "values": {"formation_energy_eV_per_atom": 0.009, "energy_above_hull_meV_per_atom": 251, "cohesive_energy_eV_per_atom": 4.85, "band_gap_eV": 3.46, "gap_is_direct": true, "least_direct_gap_eV": 3.46, "density_g_per_cm3": 2.18, "volume_Å3_per_atom": 13.04, "magnetic_order": "none", "covalent_groups_of_non_metals_per_formula_unit": {"C5H5N": 1, "CNS": 2}, "dimensions_of_bonding": 1, "is_polar": false, "nearest_neighbours_Å": {"C–H": 1.08, "C–N": 1.17, "C–S": 1.63, "Cd–N": 2.27}, "neighbours": {"Cd": "3 N (1 at 2.27, 1 at 2.29 and 1 at 2.32 Å) and 3 S (1 at 2.68, 1 at 2.78 and 1 at 2.81 Å) [CdN₃S₃ octahedron, angles 85 to 96°]", "C1, C3 and C4": "1 H at 1.08 Å and 2 C at 1.38 to 1.39 Å (C–C–C 119°)", "C2 and C5": "1 H at 1.08 to 1.09 Å, 1 N at 1.34 Å and 1 C at 1.38 to 1.39 Å (N–C–C 123°)", "C6 and C7": "1 N at 1.17 Å and 1 S at 1.63 to 1.64 Å (N–C–S 177 to 178°)", "N1": "2 C at 1.34 Å (119° apart) and 1 Cd at 2.32 Å", "N2 and N3": "1 C at 1.17 Å and 1 Cd at 2.27 to 2.29 Å (C–N–Cd 157 to 165°)", "H1, H2, H3, H4 and H5": "1 C at 1.08 to 1.09 Å", "S1": "1 C at 1.64 Å and 2 Cd at 2.78 and 2.81 Å", "S2": "1 C at 1.63 Å and 1 Cd at 2.68 Å (C–S–Cd 100°)"}, "lowest_mixture_of_other_formulas": [{"formula": "C3H6N6", "space_group": "P2_1/c", "share_of_atoms": 0.324, "formation_energy_eV_per_atom": -0.23}, {"formula": "C", "share_of_atoms": 0.324}, {"formula": "(NH4)2S5", "space_group": "P2_1/c", "share_of_atoms": 0.139, "formation_energy_eV_per_atom": -0.3, "structure_is_from": "the Materials Project"}, {"formula": "CdS", "space_group": "P6_3mc", "share_of_atoms": 0.111, "formation_energy_eV_per_atom": -0.786, "structure_is_from": "the Materials Project"}, {"formula": "(NH4)2S", "space_group": "Fm-3m", "share_of_atoms": 0.102, "formation_energy_eV_per_atom": -0.377, "structure_is_from": "OQMD"}], "energy_above_that_mixture_meV_per_atom": 251}, "measured": ["Measured at an unlisted temperature: a = 5.950 Å, b = 12.242 Å, c = 13.865 Å and β = 102.56° (CrystEngComm, 2012; COD 7208295). The relaxed volume is 4.7% smaller. In the measured cell, the relaxed fractional coordinates put every atom but H within 0.10 Å of its measured place, and every H within 0.25 Å. A measured place of H is often rough, above all where it was found with X-rays, which hardly see H and put it too near the atom that it is bonded to."], "notes_on_the_results": {"notes": ["DFT reaches this structure both by itself and after a learned potential has taken the relaxation's first steps. No distortion of lower symmetry was looked for, except any that an order of spins or orbitals brings, so the crystal may be unstable against one.", "Through its 3 N and 3 S, Cd shares an edge with 1 Cd. That count leaves out C.", "The strongest bonds, judged by their lengths, form chains, and the shortest contact between those is H–H at 2.52 Å. Between atoms other than H it is C–C at 3.33 Å.", "No moments survive from a start with parallel spins.", "The band gap is direct, at a point near k = (0.5, 0.3, 0). The conduction bands are as low at the zone-boundary point k = (0.5, 0, 0), to within 0.01 eV. Here k is in the reciprocal axes of the conventional cell."]}, "run_times": {"relaxation_and_ground_state": ["The learned potential PET-MAD, first guess at the structure, which DFT may not use (72 atoms): 30 s on 4 vCPUs (AMD EPYC).", "r²SCAN+rVV10 single point, 2 runs (72 atoms, 12 k-points, spin-polarised): 21 to 22 s each on 16 vCPUs (AMD EPYC).", "r²SCAN+rVV10 relaxation, 5 runs (72 atoms): from 13 s (12 k-points, 2 steps) to 35 s (12 k-points, 11 steps) on 16 vCPUs (AMD EPYC), summing to 1.9 min.", "r²SCAN+rVV10 single point with band energies, 2 runs (72 atoms, 12 k-points): 29 s (bands at 46 k-points) and 38 s (bands at 64 k-points) on 16 vCPUs (AMD EPYC).", "Together these used 63 vCPU-minutes."]}}